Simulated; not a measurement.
{"film": "amorphous InGaZnO₄ of low density (4.75 g/cm³)", "defect": "an oxygen vacancy", "series": "Oxygen vacancies in amorphous InGaZnO₄ of low density (4.75 g/cm³), from site to site", "method": "Plane-wave PAW DFT in our DFT code, at the one k-point (¼, ¼, ¼) and at the film's own fixed lattice. r²SCAN found the structures, with the middle of a smooth cutoff at 330 eV in the searches and then at 540 eV. HSE06, DD-PBE0 and HISS are single points at those structures, at 510 eV. DD-PBE0 has 1/ε∞ = 0.337 of exact exchange, by the film's calculated ε∞, and HISS is a double range-separated hybrid. An even number of electrons was relaxed without spin, and then tested for a lower magnetic state in r²SCAN, but in the hybrids only at saddles with a narrow gap. \"HSE06, relaxed\" is no single point, but has each structure converged again in HSE06. At each charge DFT relaxed starting structures about the site, and for a full shell that stayed there a learned potential proposed more. The lowest form at the site was taken, which needn't be the lowest in the cell. Where hops were searched, it then settled, step by step, into any lower minimum that it reaches with its electrons kept, either over less than 0.2 eV or, if that minimum is no hop away, by a way no higher than its lowest hop. Values are for the settled form unless they say otherwise. A vacancy lies at that O site of the perfect film which is left over when all O are matched to those by the least movement, so it can move while trapped electrons stay on some of the same metals. An ionised one often settles at another site, and its main level then includes that move. Annealing, which wasn't done, would let an ionised one find lower sites and the glass close up further about it, and so raise its levels. A formation energy has the Fermi level at the conduction edge, counts O from ½O₂ and H from ½H₂ at rest, and has Kumagai and Oba's correction for a charge's images. A level (q/q′) is the Fermi level at which those charges tie. Levels are counted from the same method's conduction edge in the perfect cell, with its atoms at rest, so a negative one is in the gap and a positive one in the band. That edge is at Γ, from a 2×2×2 mesh. Electrons that spread over more than a quarter of the atoms are the band's, and give no value. Atoms' shares and charges, lengths and harmonic wavenumbers are r²SCAN's. A free energy adds the ideal gas and three modes for each atom that comes or goes, and no other change in the film's vibrations or edges. To see whether the glass itself had relaxed, each full shell's form was undone, with any missing O put back in the best of up to 25 holes. A form one hop away wasn't, and may include such a gain. It's the end of one of the lowest few hops, and others may end lower. In, Ga and Zn count as bonded to O within 2.65, 2.35 and 2.5 Å, and to H within 2.45, 2.2 and 2.25. A bond to O is broken or made if it passes that by 0.15 Å on both sides. Coordinates are in Å from the O, the vacant site, the H or the middle of two H.", "film's_making": "The film is modelled by 8 cubic, periodic and stoichiometric cells of 168 atoms, with no surface and no hydrogen of their own. A learned potential cooled each from a melt, at 10 K/ps from 1,900 to 700 K, in a swollen box that it then released, which left it less dense, with wider voids. r²SCAN relaxed the cells to zero pressure, though a cube keeps a shear stress of about 1 GPa, and aged them: it put a vacancy (neutral, and +2) or a proton at each O, or a hydride beside each metal atom, relaxed, undid that and relaxed again, and kept any form that was over 0.04 eV lower with no O–O or metal–metal bond. A wider search can still find lower ones. A sputtered or ALD film isn't made so, and its structure may differ.", "known_errors": "At 34 sites r²SCAN's search was repeated with twice the effort and another seed. Of their 60 forms, 49 kept their energy within 0.05 eV. Seven came out lower, by up to 0.4 eV (about 30% of r²SCAN's gap), and four higher, by up to 0.75. Forms in five compositions were relaxed again in cells eight times as large, in r²SCAN at the lower cutoff and with no new search. Some bare vacancies then gave their electrons to the band, and fell by 0.4 to 1.5 eV (30% of r²SCAN's gap or more), so the small cell can hold forms that a film wouldn't. They were all three neutral ones whose filled level lay within 0.3 eV of the conduction edge, three of 13 from there to 0.7, and seven of nine at +1 within 0.6, but none of 13 deeper forms. With electrons kept at the defect, 39 levels moved by 0.05 eV (root mean square; 4% of that gap), and 81 formation energies by 0.06, but 20 others, in which more than five atoms move over 0.5 Å, by 0.18 (15%). At the same structures, 16 r²SCAN levels differed in VASP by 0.04 eV, and 40 formation energies by 0.07 (root mean squares; 3 and 5% of the gap). From each method's conduction edge, 29 levels lay on average 0.57 eV higher in r²SCAN than in the RPA with G₀W₀'s edge, and 0.40 higher in HSE06 (19 and 14% of G₀W₀'s gap). DD-PBE0's and HISS's differed from the RPA's by 2 and 5% of it (root mean squares), though their gaps are 17% wider. Where the ionised vacancy barely stays at its site, how far it settles depends on the search. ", "lab_check": "We found no measured thermodynamic level or formation energy of this defect in an amorphous film, so those and their trends with composition are unchecked. In crystalline ZnO, each method makes the vacancy deep, with no stable +1 charge, as is observed. Its filled level's depth there was 32% (1.0 eV) less than its absorption peak's energy in HSE06, which misses our bar of 0.8 eV, and 9 to 11% less in DD-PBE0 and HISS. With no bar set, 53 neutral vacancies' filled levels in amorphous InGaZnO₄ were compared with the mean optical depths of states in two sorts of transistor, which were put down to vacancies only by comparison with DFT. On average HSE06's were 17 and 31% too shallow, DD-PBE0's 36 and 13% too deep, and HISS's within 15%. HSE06's gap of amorphous InGaZnO₄ is 21% under measured ones, and DD-PBE0's and HISS's are 8 to 9% over.", "cell": {"atoms": "In24 Ga24 Zn24 O96", "side_Å": 13.91, "film's_density_g/cm³": 4.75}, "site": "cell 2, site 110 (In2Ga), an O that was chosen at random, apart from its cell's others", "that_O_in_the_perfect_film": {"its_metals_(and_how_many_O_each_has)": "Ga at 1.83 Å (4 O), In at 2.14 Å (6 O), In at 2.14 Å (5 O)", "Bader_charge_e": -1.3, "electron's_potential_energy_over_the_mean_at_O_eV": 0.16, "atoms_within_3.5_Å_xyz": "O 0.00 0.00 0.00; Ga 0.16 0.06 1.82; In -1.40 -0.04 -1.62; In 2.11 0.10 -0.35; O 1.85 0.88 1.72; O 0.36 -0.64 -2.66; O -2.33 1.49 -0.47; O 0.68 -1.64 2.25; O 2.07 -2.02 -0.78; O -1.05 0.68 3.03; O 2.24 1.63 -1.77; Zn 1.43 -2.89 0.96; O -2.71 -1.79 -0.90; Zn -1.26 2.95 -1.05; Ga 1.00 -2.31 -2.29; O -0.90 1.82 -2.84"}, "cell's_gap_eV": {"r²SCAN": 1.58, "HSE06": 2.71, "DD-PBE0": 4.26, "HISS": 3.59, "HSE06, relaxed": 2.72}, "calculated_static_permittivity_in_the_correction": 8.0, "charges": [{"charge": "+2", "starting_structures": "27, of which 2 went to another place or bonding", "has_settled_at_another_O_site": {"its_metals_(and_how_many_O_each_has)": "Ga at 1.82 Å (4 O), Zn at 1.91 Å (4 O), In at 2.13 Å (6 O)", "Bader_charge_e": -1.3, "electron's_potential_energy_over_the_mean_at_O_eV": 0.01}, "from_the_chosen_site_Å": 2.81, "film's_change": {"furthest_move": "O by 1.70 Å", "move_over_0.5_Å": "4 O, 2 Ga, 1 Zn and 1 In", "bonds_broken": "1 Ga–O and 2 Zn–O", "bonds_made": "3 Ga–O and 1 Zn–O"}, "atoms_within_3.5_Å_xyz": "O 1.55 -0.52 0.47; Zn 1.45 1.27 -0.39; In 0.93 -1.64 -1.24; O 1.24 0.27 -2.21; O -1.32 -1.28 1.99; O -2.48 1.17 0.01; Ga -2.40 0.26 1.58; O 0.41 2.91 0.01; Zn -2.85 0.12 -1.51; O -2.58 -1.72 -0.93; O -1.26 1.21 2.75; O -0.27 -3.23 -0.41; Ga -0.34 -0.32 3.28; Ga 2.40 -1.14 2.00; Zn -1.63 2.91 -0.17", "formation_energy_eV": {"r²SCAN": 3.58, "HSE06": 3.84, "DD-PBE0": 5.28, "HISS": 4.97, "HSE06, relaxed": 3.87}, "of_which_the_images'_correction_in_r²SCAN_eV": 0.55, "formation_energy_at_the_chosen_site,_before_it_settles_eV": {"r²SCAN": 4.36, "HSE06": 4.7, "DD-PBE0": 6.1, "HISS": 5.78}}, {"charge": "+1", "starting_structures": "4, of which 1 gave electrons to the conduction band", "trapped_electrons": {"of_the_highest_filled_level": "Ga with 3 O has 29% (and gains 0.45 e)"}, "film's_change": {"furthest_move": "O by 0.60 Å", "move_over_0.5_Å": "1 O"}, "trapped_electrons'_Kohn–Sham_level_eV": {"r²SCAN": -0.82, "HSE06": -1.27, "DD-PBE0": -2.5, "HISS": -1.68, "HSE06, relaxed": -1.35}, "formation_energy_eV": {"r²SCAN": 4.24, "HSE06": 4.36, "DD-PBE0": 5.16, "HISS": 5.15, "HSE06, relaxed": 4.37}, "of_which_the_images'_correction_in_r²SCAN_eV": 0.17}, {"charge": "0", "starting_structures": "28", "trapped_electrons": {"of_the_highest_filled_level": "In with 4 O has 18% (and gains 0.66 e), Ga with 3 O has 16% (and gains 0.55 e)", "closest_of_those_metals": "In–Ga at 2.62 Å, against 2.92 in the perfect film"}, "film's_change": {"furthest_move": "O by 1.34 Å", "move_over_0.5_Å": "2 O and 1 Ga", "bonds_broken": "1 In–O", "bonds_made": "1 Zn–O"}, "atoms_within_3.5_Å_xyz": "Ga 0.41 0.19 1.82; In 1.88 0.06 -0.35; O 0.38 -0.55 -2.31; In -1.60 -0.06 -1.82; O -2.11 1.31 -0.32; O 0.51 -1.65 1.99; O 2.05 -2.07 -0.83; O -1.08 0.60 2.88; Zn -1.19 2.87 -0.96; O 2.30 1.57 -1.80; O -2.72 -1.80 -0.99; Zn 1.41 -2.97 0.89; Ga 0.97 -2.33 -2.32", "trapped_electrons'_Kohn–Sham_level_eV": {"r²SCAN": -1.37, "HSE06": -2.08, "DD-PBE0": -3.43, "HISS": -2.67}, "formation_energy_eV": {"r²SCAN": 3.78, "HSE06": 3.66, "DD-PBE0": 3.88, "HISS": 4.2}, "a_lower_form_one_hop_away": {"hop": "the vacancy moves", "barrier_in_r²SCAN_eV": 0.96, "formation_energy_eV": {"r²SCAN": 3.3, "HSE06": 3.22, "DD-PBE0": 3.4, "HISS": 3.67, "HSE06, relaxed": 3.21}}}], "level_(+2/0)_from_the_conduction_edge_eV": {"r²SCAN": 0.1, "HSE06": -0.09, "DD-PBE0": -0.7, "HISS": -0.39}, "that_level_with_the_lower_forms_one_hop_away_eV": {"r²SCAN": -0.14, "HSE06": -0.31, "DD-PBE0": -0.94, "HISS": -0.65, "HSE06, relaxed": -0.33}, "stable_charge_at_the_conduction_edge,_before_any_hop": {"r²SCAN": "+2", "HSE06": "0", "DD-PBE0": "0", "HISS": "0"}, "those_methods_agree_on_it": false, "levels_with_every_charge_at_the_chosen_site_eV": {"(+2/0)": {"r²SCAN": -0.29, "HSE06": -0.52, "DD-PBE0": -1.11, "HISS": -0.79}, "(+2/+1)": {"r²SCAN": -0.12, "HSE06": -0.33, "DD-PBE0": -0.94, "HISS": -0.63}, "(+1/0)": {"r²SCAN": -0.46, "HSE06": -0.7, "DD-PBE0": -1.27, "HISS": -0.95}}, "correlation_energy_U_there,_the_second_electron's_level_less_the_first's_eV": {"r²SCAN": -0.34, "HSE06": -0.37, "DD-PBE0": -0.33, "HISS": -0.32}, "notes": ["At charge 0, relaxing in HSE06 led to another structure, with a move of 0.6 Å, so that has no value.", "In r²SCAN, the other charge is the stable one after that hop."], "note_on_the_runs": "A run of rough relaxations has up to four, with the time of all and the steps of the longest.", "run_times": ["rough r²SCAN relaxations of a search, in our DFT code, 32 runs (167 to 168 atoms): 66 to 968 s each on 8 vCPUs (AMD EPYC, Intel Xeon).", "relaxations with a learned potential, and not DFT, 2 runs (167 atoms): 6 to 7 s each on one shared H100.", "r²SCAN relaxation and single point, in our DFT code, 4 runs (167 atoms): 228 to 420 s each on 8 vCPUs (AMD EPYC).", "single points in HSE06, DD-PBE0, HISS, with the search for lower states, in our DFT code, 5 runs (167 to 168 atoms): 40 to 123 s each on one H200.", "HSE06 relaxation and single point, in our DFT code, 5 runs (167 to 168 atoms): 22 to 46 s each on one H200.", "rough r²SCAN relaxations of a search, in our DFT code, 2 runs (167 atoms): 254 to 281 s each on 4 vCPUs (AMD EPYC).", "the molecule O₂ in each method, in our DFT code (2 atoms): 75 s on one H200.", "r²SCAN force constants by finite differences, in our DFT code (168 atoms): 355 s on 8 vCPUs (AMD EPYC).", "rough r²SCAN relaxations of a search, in our DFT code (168 atoms): 14 s on one H200.", "r²SCAN relaxation and single point, in our DFT code (168 atoms): 16 s on one H200.", "single points in r²SCAN, HSE06, DD-PBE0, HISS, with the search for lower states, in our DFT code (168 atoms): 138 s on one H200.", "single points in HSE06, with the search for lower states, in our DFT code (168 atoms): 42 s on one H200."]}